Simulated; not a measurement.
{"film": "organosilicate glass (SiCOH) with one methyl group to each Si", "guest": "Ni", "charge": "0", "method": "Plane-wave PAW DFT in our DFT code, at Γ, in fixed periodic cells with one added atom of the guest. Many starts were proposed by a learned potential, and r²SCAN found every structure here, with a cutoff of 330 eV, coarse grids and a held total spin. Energies are single points at those structures, with a free spin and the program's search for lower electronic states, in r²SCAN, r²SCAN+rVV10 and PBEsol at 570 eV, and in HSE06 and DD-PBE0 at 510 eV. (The cutoffs are smooth, and the program's warnings quote their upper ends, 10% higher.) Another method may prefer another site, spin or path than r²SCAN's. DD-PBE0 is PBE0 with 1/ε∞ of exact exchange, here 0.47. A full shell with a wide gap was tested for a magnetic state only in r²SCAN. There is no spin–orbit coupling, and no thermal or zero-point term. A cell's highest filled and lowest empty Kohn–Sham levels are given where they lie at the guest, shifted for its images, which can put them outside the gap.", "cells": "The film is modelled by 5 periodic cells, with no surface, which were chosen from 12 for a low energy and a wide gap. Each was built from chosen groups, with no dangling bond, by Wooten, Winer and Weaire's bond switching on our own rough springs, at a chosen 1.3 g/cm³, so its chemistry is assumed, and a deposited film has more defects. The learned potential PET-MAD-S 1.6 then relaxed each, with or without a brief anneal, and kept whichever of 70 or more local disturbances lowered it, and r²SCAN+rVV10 relaxed it to zero stress. This record uses 3 of them.", "check_against_measurements": "This film and charge haven't been checked. In the method's main check, which it missed, singly charged ions' barriers in SiO₂ and As₂Se₃ were about a quarter too low. Six looser comparisons were from 56% too low to 31% too high, and four disputed or doubtful measurements were missed by factors of 2 to 9.", "known_errors": "Cells' barriers scatter by a median 21% of their mean. A missed chain leaves a barrier too high, and a missed site too low. Searched twice as hard from another seed, 11 barriers under 2.8 eV moved by a mean of 7% (37% at worst). Higher ones are usually too high: 11 moved by a mean of 12% (39% at worst), mostly downwards. The RPA, at r²SCAN's structures, differed from 113 full shells' barriers by a mean of 4%, and VASP's r²SCAN from 14 barriers by 1%. In cells four times as large, 9 barriers at charge +1 moved by a mean of 1.4%, and 3 other saddles weren't found again. Real films have rarer and deeper traps, and other defects, than a few small cells do.", "film_alone": {"atoms_in_a_cell": {"Si": 22, "C": 22, "O": 33, "H": 66}, "density_g_per_cm3": 1.5, "r²SCAN_permittivity_at_Γ_as_a_median_of_three_cells": {"static": 3.07, "optical": 2.14}, "gap_at_Γ_eV": {"r²SCAN": 6.06, "r²SCAN+rVV10": 5.91, "PBEsol": 5.47, "HSE06": 6.88, "DD-PBE0": 9.55}}, "definitions": "A cell's barrier is the highest top on the lowest chain of hops found that takes the guest from its lowest site to a site at least 10 Å away, and counts from the lowest site. The search, in r²SCAN, pulled the guest from the low sites in many directions, ran elastic bands between some of them, converged the saddles that mattered, and relaxed to both sides of each. The other methods were run only at the first site and r²SCAN's one or two highest tops, so they can miss their own highest. It's that atom's own barrier, with no field and no other defect. The charge is the whole cell's, and the barrier has no correction for its images. The film's strain energy is that of its atoms as they stand, with the guest taken away, over the untouched film. Its lasting change compares the last site with the first, each emptied and relaxed. Two of the film's atoms count as bonded up to 0.33 Å over their covalent radii's sum, unless both are Si, Ge, B or P and they share two or more N, O or C neighbours. A bond is listed as broken or made only if their distance also changes by over 0.5 Å, and a metal's contacts with metals, Si or Ge aren't listed.", "this_charge's_mean_energy_over_the_stablest_at_mid-gap_eV": {"r²SCAN": 0.08, "HSE06": 0.86}, "mean_barrier_eV": {"r²SCAN": 1.34, "r²SCAN+rVV10": 1.34, "PBEsol": 1.05, "HSE06": 1.28, "DD-PBE0": 1.35}, "methods_spread_percent_of_r²SCAN's": 22, "methods_agree_on_the_cells'_order": false, "rates": {"about": "log₁₀ of the rate a second of such a move, from each method's mean barrier, with an assumed prefactor of 10¹³ a second, no field, and the film and the charge unchanged. An error of 0.2 eV is 1.5 powers of ten at 400 °C.", "100 °C": {"r²SCAN": -5.1, "r²SCAN+rVV10": -5.1, "PBEsol": -1.2, "HSE06": -4.3, "DD-PBE0": -5.2, "r²SCAN's_slowest_and_fastest_cells": [-8.1, -3.2]}, "400 °C": {"r²SCAN": 3.0, "r²SCAN+rVV10": 3.0, "PBEsol": 5.1, "HSE06": 3.4, "DD-PBE0": 2.9, "r²SCAN's_slowest_and_fastest_cells": [1.3, 4.0]}}, "by_cell": {"cell 1": {"search": "179 pulls and 12 bands met 169 sites and 16 converged saddles, in 10,010 force calls, of which the last 4,879 gained little or nothing.", "barrier_eV": {"r²SCAN": 1.56, "r²SCAN+rVV10": 1.56, "PBEsol": 1.42, "HSE06": 1.43, "DD-PBE0": 1.16}, "r²SCAN": {"lowest_site": {"film's_bonds_changed": {"broken": {"Si–C": 1}}, "neighbours_Å": "C 1.85, O 2.05, Si 2.13, O 2.35", "guest's_Bader_charge_e": -0.03, "cell's_moment_μB": 0, "highest_filled_level": {"over_the_film's_valence_edge_eV": 3.02, "share_on_the_guest": 0.91}, "lowest_empty_level": {"over_the_film's_valence_edge_eV": 5.76, "share_on_the_guest": 0.37}, "film's_strain_energy_eV": 3.95, "atoms_within_3.6_Å_of_the_guest_xyz": "C 0.02 -0.78 -1.68; O 0.32 1.03 1.75; Si -1.35 -1.51 0.65; H 0.95 -0.34 -2.09; O 0.83 2.15 -0.45; H -0.83 -0.46 -2.28; H 0.10 -1.87 -1.77; Si 0.28 2.53 1.05; O -2.52 -0.82 1.58; O -0.60 -2.56 1.69; Si 1.39 0.36 2.85; H 2.90 -0.59 1.19; O -2.14 -2.49 -0.41; O -1.23 3.06 0.98"}, "highest_top": {"distance_from_the_lowest_site_Å": 4.2, "film's_bonds_changed_since_then": {"made": {"Si–C": 1}}, "neighbours_Å": "H 1.71, O 1.99, H 2.07", "guest's_Bader_charge_e": 0.2, "cell's_moment_μB": 0, "highest_filled_level": {"over_the_film's_valence_edge_eV": 4.53, "share_on_the_guest": 0.87}, "film's_strain_energy_eV": 0.42, "atoms_within_3.6_Å_of_the_guest_xyz": "H 0.85 1.15 0.94; O -1.14 -1.48 0.69; H -0.37 1.33 -1.53; H 2.17 -0.08 0.57; C 1.82 0.66 1.30; H 1.11 0.47 -2.06; C 0.66 1.47 -1.93; H 1.25 2.02 -1.20; H -1.71 1.24 1.83; Si -0.44 -2.39 1.91; O 0.72 -1.55 2.63; Si -2.61 -1.77 -0.08; H -1.65 -1.33 -2.34; H -2.66 -0.02 -1.75; H 0.12 -2.77 -1.63; H 2.54 1.49 1.34; Si 1.44 -0.12 2.93; C -2.57 -1.11 -1.80"}, "hops": [{"top_eV": 1.56, "neighbours_at_the_top_Å": "H 1.71, O 1.99, H 2.07", "next_site_eV": 0.64, "neighbours_there_Å": "H 1.63, H 1.64, H 1.75, H 1.76", "guest_moves_Å": 6.0, "film's_largest_move_Å": 2.2, "lesser_sites_passed": 4}, {"top_eV": 0.87, "neighbours_at_the_top_Å": "H 1.52, H 1.61, H 1.78, O 2.40", "next_site_eV": 0.64, "neighbours_there_Å": "H 1.62, H 1.64, H 1.76, H 1.77", "guest_moves_Å": 0.0, "film's_largest_move_Å": 1.9}, {"top_eV": 0.97, "neighbours_at_the_top_Å": "H 1.65, H 1.65, H 1.73, H 1.90, H 2.03, Si 2.63", "next_site_eV": 0.64, "neighbours_there_Å": "H 1.61, H 1.63, Si 2.40, Si 2.42", "guest_moves_Å": 1.8, "film's_largest_move_Å": 0.8}, {"top_eV": 1.16, "top_is": "the highest point of a pull or a band, as no saddle converged", "neighbours_at_the_top_Å": "H 1.58, H 1.67, H 1.97, Si 2.35", "next_site_eV": 0.29, "neighbours_there_Å": "H 1.42, H 1.79, H 1.86, C 1.90, O 2.13", "guest_moves_Å": 2.0, "film's_largest_move_Å": 1.8, "lesser_sites_passed": 1}, {"top_eV": 1.32, "neighbours_at_the_top_Å": "H 1.41, C 1.87, H 2.07, O 2.10", "next_site_eV": 0.72, "neighbours_there_Å": "H 1.43, C 1.89, O 2.07, O 2.08", "guest_moves_Å": 1.8, "film's_largest_move_Å": 3.8, "lesser_sites_passed": 2}, {"top_eV": 0.98, "neighbours_at_the_top_Å": "H 1.43, C 1.89, O 2.03", "next_site_eV": 0.54, "neighbours_there_Å": "H 1.43, H 1.83, C 1.92, H 1.92, O 2.08", "guest_moves_Å": 2.0, "film's_largest_move_Å": 2.8}], "film's_bonds_changed_at_the_end": {"broken": {"C–H": 1}, "made": {"Si–C": 1}}, "lasting_change_in_the_film_eV": 0.0}}, "cell 2": {"search": "14 paths that a learned potential proposed, 360 pulls (38 of them drawing together atoms of the film that had lost a bond) and 19 bands met 301 sites and 71 converged saddles, in 20,064 force calls, of which the last 4,440 gained little or nothing.", "barrier_eV": {"r²SCAN": 1.2, "r²SCAN+rVV10": 1.19, "PBEsol": 0.89, "HSE06": 1.14, "DD-PBE0": 1.26}, "r²SCAN": {"lowest_site": {"film's_bonds_changed": {"broken": {"Si–C": 1}}, "neighbours_Å": "C 1.87, O 2.02, Si 2.10", "guest's_Bader_charge_e": -0.11, "cell's_moment_μB": 0, "highest_filled_level": {"over_the_film's_valence_edge_eV": 3.07, "share_on_the_guest": 0.9}, "lowest_empty_level": {"over_the_film's_valence_edge_eV": 5.76, "share_on_the_guest": 0.36}, "film's_strain_energy_eV": 3.26, "atoms_within_3.6_Å_of_the_guest_xyz": "C -0.25 1.32 1.30; O 0.36 -1.13 -1.63; Si -0.81 -1.17 1.55; H 0.00 1.72 -1.56; H -0.80 2.09 0.75; H 0.77 1.66 1.51; H -0.76 1.21 2.26; O 2.26 0.53 -1.43; Si 2.02 -1.06 -1.65; H 2.40 -1.72 0.65; O -0.64 -2.78 1.13; Si -0.98 -1.77 -2.35; O -2.44 -0.92 1.77; O -3.19 0.36 -0.45; O -0.13 -1.17 3.03; C -0.07 2.77 -1.84; O -2.01 -0.57 -2.64; C 2.74 -2.09 -0.32; O -1.64 -2.83 -1.34"}, "highest_top": {"distance_from_the_lowest_site_Å": 2.4, "film's_bonds_changed_since_then": {"made": {"Si–C": 1}}, "neighbours_Å": "H 1.59, H 1.72, O 2.16, Si 2.30", "guest's_Bader_charge_e": 0.2, "cell's_moment_μB": 0, "highest_filled_level": {"over_the_film's_valence_edge_eV": 4.01, "share_on_the_guest": 0.85}, "film's_strain_energy_eV": 0.76, "atoms_within_3.6_Å_of_the_guest_xyz": "H 0.32 -1.52 0.34; H -1.10 0.64 1.16; C 0.32 -1.79 -0.80; O 1.29 1.71 -0.25; H -2.11 0.61 -0.39; Si -0.39 -0.67 -2.16; C -2.13 0.64 0.71; O -0.13 0.96 -2.37; H 1.34 -2.11 -1.05; H -0.33 -2.67 -0.81; Si 0.96 2.04 -1.85; H -2.53 1.62 0.99; H 0.24 0.15 3.16; O -2.01 -0.85 -2.32; Si 1.95 2.67 0.93; H 0.84 -2.47 2.35; Si -3.14 -0.73 1.43"}, "hops": [{"top_eV": 1.2, "neighbours_at_the_top_Å": "H 1.59, H 1.72, O 2.16, Si 2.30", "next_site_eV": 0.56, "neighbours_there_Å": "H 1.42, C 1.92, O 2.04, O 2.19", "guest_moves_Å": 4.0, "film's_largest_move_Å": 2.1, "lesser_sites_passed": 3}, {"top_eV": 0.91, "top_is": "the highest point of a pull or a band, as no saddle converged", "neighbours_at_the_top_Å": "H 1.41, C 1.91, H 1.99, O 2.32, O 2.36", "next_site_eV": 0.58, "neighbours_there_Å": "H 1.39, H 1.78, C 1.89, O 2.19", "guest_moves_Å": 0.9, "film's_largest_move_Å": 1.8}, {"top_eV": 1.03, "neighbours_at_the_top_Å": "H 1.40, C 1.86, H 1.91", "next_site_eV": 0.6, "neighbours_there_Å": "H 1.41, C 1.85, O 1.99", "guest_moves_Å": 1.8, "film's_largest_move_Å": 2.2}, {"top_eV": 0.95, "neighbours_at_the_top_Å": "H 1.42, O 1.93", "next_site_eV": 0.28, "neighbours_there_Å": "H 1.42, H 1.78, C 1.89, O 2.12", "guest_moves_Å": 0.9, "film's_largest_move_Å": 1.1, "lesser_sites_passed": 1}, {"top_eV": 1.17, "neighbours_at_the_top_Å": "H 1.68, H 1.72, H 1.73, H 1.82, H 2.12", "next_site_eV": 0.33, "neighbours_there_Å": "C 1.86, Si 2.13, O 2.15, O 2.26", "guest_moves_Å": 4.9, "film's_largest_move_Å": 2.0, "lesser_sites_passed": 4}, {"top_eV": 0.99, "neighbours_at_the_top_Å": "C 1.83, H 1.90, Si 2.13", "next_site_eV": 0.72, "neighbours_there_Å": "H 1.78, C 1.83, H 1.88, Si 2.16", "guest_moves_Å": 1.8, "film's_largest_move_Å": 2.6, "lesser_sites_passed": 1}], "film's_bonds_changed_at_the_end": {"broken": {"Si–C": 1}, "made": {"Si–C": 1}}, "lasting_change_in_the_film_eV": 0.04}}, "cell 3": {"search": "9 paths that a learned potential proposed, 276 pulls (12 of them drawing together atoms of the film that had lost a bond) and 22 bands met 258 sites and 61 converged saddles, in 18,772 force calls, of which the last 4,355 gained little or nothing.", "barrier_eV": {"r²SCAN": 1.26, "r²SCAN+rVV10": 1.27, "PBEsol": 0.84, "HSE06": 1.28, "DD-PBE0": 1.64}, "r²SCAN": {"lowest_site": {"film's_bonds_changed": {"broken": {"C–H": 1}}, "neighbours_Å": "H 1.43, C 1.89, O 2.05, O 2.11", "guest's_Bader_charge_e": 0.53, "cell's_moment_μB": 0, "highest_filled_level": {"over_the_film's_valence_edge_eV": 3.33, "share_on_the_guest": 0.89}, "lowest_empty_level": {"over_the_film's_valence_edge_eV": 5.62, "share_on_the_guest": 0.41}, "film's_strain_energy_eV": 4.75, "atoms_within_3.6_Å_of_the_guest_xyz": "H 0.36 -1.25 -0.58; C 1.67 -0.08 0.88; O -1.90 0.20 -0.73; O -0.73 1.86 0.67; H 1.41 -0.18 1.95; H 2.28 -0.95 0.64; H -1.08 -0.56 2.48; Si -2.18 1.70 -0.09; Si 2.61 1.46 0.62; Si 0.17 3.06 1.38; Si -2.96 -0.88 -1.41; O 1.71 2.78 1.00; H -2.18 -2.72 0.01"}, "highest_top": {"distance_from_the_lowest_site_Å": 5.0, "film's_bonds_changed_since_then": {"made": {"C–H": 1}}, "neighbours_Å": "H 1.55, H 1.63, H 1.79", "guest's_Bader_charge_e": 0.23, "cell's_moment_μB": 0, "highest_filled_level": {"over_the_film's_valence_edge_eV": 3.83, "share_on_the_guest": 0.8}, "film's_strain_energy_eV": 0.58, "atoms_within_3.6_Å_of_the_guest_xyz": "H 0.69 1.01 -0.97; H 0.35 1.18 1.08; H -0.59 -1.53 0.72; C 0.38 0.53 -2.03; H -1.91 0.97 0.22; H -1.87 -1.18 -0.55; C 0.76 0.69 2.04; H 0.37 -0.31 2.28; H 0.77 -0.48 -2.21; H -0.68 0.58 -2.26; C -1.50 -1.92 0.18; H 1.84 0.63 1.94; H -1.19 -2.81 -0.36; C -2.68 1.76 0.30; H 3.35 -0.32 -0.63"}, "hops": [{"top_eV": 1.21, "top_is": "the highest point of a pull or a band, as no saddle converged", "neighbours_at_the_top_Å": "H 1.41, C 1.92, O 2.29", "next_site_eV": 0.48, "neighbours_there_Å": "H 1.42, C 1.88, H 2.00, O 2.00", "guest_moves_Å": 2.5, "film's_largest_move_Å": 3.0}, {"top_eV": 1.02, "neighbours_at_the_top_Å": "H 1.41, H 1.79, C 1.85", "next_site_eV": 0.6, "neighbours_there_Å": "H 1.42, C 1.88, H 1.89, H 1.89, H 1.99, H 2.00", "guest_moves_Å": 1.7, "film's_largest_move_Å": 1.7, "lesser_sites_passed": 1}, {"top_eV": 1.03, "top_is": "the highest point of a pull or a band, as no saddle converged", "neighbours_at_the_top_Å": "H 1.42, H 1.78, C 1.86, H 2.06", "next_site_eV": 0.6, "neighbours_there_Å": "H 1.61, H 1.69, H 1.70, Si 2.38", "guest_moves_Å": 0.8, "film's_largest_move_Å": 3.0, "lesser_sites_passed": 1}, {"top_eV": 1.26, "neighbours_at_the_top_Å": "H 1.55, H 1.63, H 1.79", "next_site_eV": 0.76, "neighbours_there_Å": "H 1.67, H 1.67, H 1.71, H 1.71", "guest_moves_Å": 2.2, "film's_largest_move_Å": 1.7, "lesser_sites_passed": 2}, {"top_eV": 1.25, "neighbours_at_the_top_Å": "H 1.69, H 1.71, H 1.74, H 1.76", "next_site_eV": 0.72, "neighbours_there_Å": "H 1.59, H 1.70, H 1.75, H 2.03", "guest_moves_Å": 2.7, "film's_largest_move_Å": 2.2, "lesser_sites_passed": 3}, {"top_eV": 1.2, "neighbours_at_the_top_Å": "H 1.67, H 1.71, H 1.79, H 1.82, H 1.83", "next_site_eV": 1.0, "neighbours_there_Å": "H 1.56, O 1.94, Si 2.34", "guest_moves_Å": 2.4, "film's_largest_move_Å": 1.2, "lesser_sites_passed": 5}], "film's_bonds_changed_at_the_end": {"made": {"C–H": 1}}, "lasting_change_in_the_film_eV": 0.0}}}, "doubts": ["Some of these results are doubtful; see the notes after them."], "notes_on_the_results": {"doubts": ["At the highest top in cell 1, the state in DD-PBE0 has opposite spins on different atoms, but the structure was found without spin."]}, "run_times": ["further relaxations at one charge, in r²SCAN at the searches' cutoff, in our DFT code, 3 runs (144 atoms): 128 to 130 s each on one H100.", "a stretch of the search for hops, in r²SCAN at the searches' cutoff, in our DFT code, 5 runs (144 atoms): 495 to 1,511 s each on one H100.", "bands that could complete a lower chain, in r²SCAN at the searches' cutoff, in our DFT code, 2 runs (144 atoms): 96 to 99 s each on one H100.", "single points in r²SCAN, with the search for lower states, in our DFT code, 10 runs (143 to 144 atoms): 38 to 579 s each on 8 vCPUs (AMD EPYC 9755).", "single points in r²SCAN, then r²SCAN+rVV10, then PBEsol, with the search for lower states, in our DFT code, 8 runs (144 atoms): 169 to 305 s each on 8 vCPUs (AMD EPYC 9755).", "single points in HSE06, then DD-PBE0, with the search for lower states, in our DFT code, 8 runs (144 atoms): 37 to 55 s each on one H100.", "relaxations of the film with the guest taken out, in r²SCAN at the searches' cutoff, in our DFT code, 3 runs (143 atoms): 204 to 262 s each on 4 vCPUs (AMD EPYC 9755).", "searches for saddles and their ends with a learned potential, and not DFT, 4 runs (144 atoms): 901 to 1,054 s each on one shared H100.", "saddles from proposed paths, in r²SCAN at the searches' cutoff, in our DFT code, 2 runs (144 atoms): 236 to 315 s each on one H100."]}